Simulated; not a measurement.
{"formula": "C6H5NO7PbS", "space_group": "P-1", "property": "relaxed structure and formation energy", "method": {"name": "r²SCAN+rVV10", "program": "our DFT code", "known_error": "On molecular and organic crystals with hydrogen in our tests, none with a Hubbard U, it put 14 formation energies 0.1 eV per atom below their measured enthalpies, and made volumes 5% too small, on average. Its competing phases and elements may have used any of our builds. Put on one zero, their energies agreed within 0.13 meV per atom in nine of ten, but about one magnetic run in fifty ended in another state."}, "notes": ["The values with spin–orbit coupling rest on a further run, with no atom moved. All the others leave it out. In our tests on six compounds, our DFT code and VASP differed by 0.01 eV per atom on average in the coupling's effect on the formation energy.", "The hull is built from a list of measured and predicted phases of these elements, in the same method. Most of those were relaxed by a learned potential and then loosely by DFT, which in a few left the potential's cell as it was.", "Without spin–orbit coupling, which lowers free atoms of Tl, Pb, Bi and Po, the cohesive energy is too high.", "The formation energy leaves out zero-point energy, which matters with so much hydrogen.", "An organic compound can lie far above the hull and still keep, since its bonds change only over high barriers.", "The groups are judged by their atoms' distances, and leave out bonds to metals.", "A label such as H1 counts that element's sites, in the structure's order.", "The formation energy is relative to N₂ molecules, H₂ molecules, fcc Pb, graphite, O₂ molecules and orthorhombic S₈.", "Our list of phases has no other structure of this formula, so none was compared.", "The gap in r²SCAN+rVV10 is typically 20 to 30% too narrow, by our tests."], "values": {"formation_energy_eV_per_atom": -0.598, "energy_above_hull_meV_per_atom": 331, "cohesive_energy_eV_per_atom": 4.83, "band_gap_eV": 2.19, "gap_is_direct": false, "least_direct_gap_eV": 2.28, "density_g_per_cm3": 3.24, "volume_Å3_per_atom": 10.8, "magnetic_order": "none", "formation_energy_with_spin_orbit_eV_per_atom": -0.581, "band_gap_with_spin_orbit_eV": 2.17, "least_direct_gap_with_spin_orbit_eV": 2.27, "covalent_groups_of_non_metals_per_formula_unit": {"C6H3NO6S": 1, "H2O": 1}, "dimensions_of_bonding": 1, "is_polar": false, "nearest_neighbours_Å": {"H–O": 0.98, "H–C": 1.08, "N–O": 1.23, "C–O": 1.31, "C–C": 1.37, "O–S": 1.45, "Pb–O": 2.44}, "neighbours": {"N": "2 O at 1.23 and 1.25 Å (122° apart) and 1 C at 1.43 Å", "H1": "1 O at 0.98 Å, facing 1 O at 1.76 Å (O–H···O 176°)", "H2": "1 O at 0.98 Å, facing 1 O at 1.70 Å (O–H···O 171°)", "H3, H4 and H5": "1 C at 1.08 Å", "Pb": "7 O at 2.44 to 2.86 Å [1 more O at 3.28 Å]", "C1": "2 C at 1.39 and 1.40 Å and 1 N at 1.43 Å", "C2": "1 O at 1.31 Å and 2 C at 1.42 Å", "C3": "2 C at 1.38 and 1.42 Å (122° apart) and 1 S at 1.76 Å", "C4, C5 and C6": "1 H at 1.08 Å and 2 C at 1.37 to 1.42 Å (C–C–C 118 to 121°)", "O1": "2 H at 0.98 Å (107° apart) and 1 Pb at 2.46 Å", "O2": "1 C at 1.31 Å and 2 Pb at 2.47 and 2.52 Å", "O3": "1 S at 1.49 Å and 2 Pb at 2.44 and 2.86 Å", "O4 and O5": "1 N at 1.23 to 1.25 Å", "O6": "1 S at 1.47 Å and 2 Pb at 2.78 Å", "O7": "1 S at 1.45 Å", "S": "3 O (1 at 1.45, 1 at 1.47 and 1 at 1.49 Å) and 1 C at 1.76 Å"}, "shortest_distances_of_other_pairs_Å": {"Pb–Pb": 3.92}, "lowest_mixture_of_other_formulas": [{"formula": "NH4HCO3", "space_group": "Pccn", "share_of_atoms": 0.476, "formation_energy_eV_per_atom": -0.965, "structure_is_from": "the Materials Project"}, {"formula": "PbSO4", "space_group": "Pnma", "share_of_atoms": 0.286, "formation_energy_eV_per_atom": -1.642}, {"formula": "C", "share_of_atoms": 0.238}], "energy_above_that_mixture_meV_per_atom": 331}, "measured": ["Measured at 295 K: a = 5.445 Å, b = 7.146 Å, c = 12.722 Å, α = 89.62°, β = 87.53° and γ = 75.14° (Huang et al., Journal of Solid State Chemistry, 2018; COD 1561112). The relaxed volume is 5.1% smaller. In the measured cell, the relaxed fractional coordinates put every atom but H within 0.15 Å of its measured place, and every H within 0.32 Å. A measured place of H is often rough, above all where it was found with X-rays, which hardly see H and put it too near the atom that it is bonded to.", "Measured: volume 11.38 Å³/atom (295 K, diffraction)."], "structure": {"cell": {"a": 5.376, "b": 7.051, "c": 12.454, "alpha": 88.55, "beta": 85.86, "gamma": 74.4}, "sites": [["N", "2i", 0.0007, 0.2231, 0.4827], ["H", "2i", 0.0678, 0.8077, 0.7066], ["H", "2i", 0.1702, 0.0895, 0.2149], ["H", "2i", 0.3124, 0.0819, 0.6387], ["H", "2i", 0.3788, 0.4776, 0.438], ["H", "2i", 0.4214, 0.3421, 0.2554], ["Pb", "2i", 0.2027, 0.6914, 0.943], ["C", "2i", 0.0292, 0.7038, 0.41], ["C", "2i", 0.0879, 0.5568, 0.2006], ["C", "2i", 0.1194, 0.2784, 0.7662], ["C", "2i", 0.1527, 0.2069, 0.6626], ["C", "2i", 0.2406, 0.5451, 0.3801], ["C", "2i", 0.2662, 0.4713, 0.2779], ["O", "2i", 0.0184, 0.8586, 0.7798], ["O", "2i", 0.1128, 0.4876, 0.103], ["O", "2i", 0.1705, 0.1019, 0.9539], ["O", "2i", 0.1786, 0.7102, 0.5775], ["O", "2i", 0.2004, 0.0996, 0.4522], ["O", "2i", 0.4629, 0.3023, 0.8973], ["O", "2i", 0.5039, 0.9836, 0.8133], ["S", "2i", 0.3318, 0.1588, 0.8631]], "relaxed_in": "r²SCAN+rVV10", "before_relaxation": {"source": "a measured one from the Crystallography Open Database", "space_group": "P-1", "cell": {"a": 5.445, "b": 7.146, "c": 12.722, "alpha": 89.62, "beta": 87.53, "gamma": 75.14}, "sites": [["N", "2i", 0, 0.2278, 0.4904], ["H", "2i", 0.0425, 0.8127, 0.7159], ["H", "2i", 0.1564, 0.1053, 0.2142], ["H", "2i", 0.2843, 0.1079, 0.6484], ["H", "2i", 0.3609, 0.4942, 0.4221], ["H", "2i", 0.4092, 0.3871, 0.2511], ["Pb", "2i", 0.1885, 0.6893, 0.9477], ["C", "2i", 0.03, 0.703, 0.4014], ["C", "2i", 0.089, 0.5641, 0.1973], ["C", "2i", 0.116, 0.278, 0.7706], ["C", "2i", 0.147, 0.21, 0.6689], ["C", "2i", 0.242, 0.55, 0.3731], ["C", "2i", 0.268, 0.486, 0.2715], ["O", "2i", 0.004, 0.8511, 0.779], ["O", "2i", 0.1135, 0.4936, 0.0995], ["O", "2i", 0.1695, 0.1035, 0.9509], ["O", "2i", 0.177, 0.7115, 0.5709], ["O", "2i", 0.2, 0.1122, 0.4612], ["O", "2i", 0.4508, 0.3087, 0.9031], ["O", "2i", 0.4982, 0.9942, 0.8168], ["S", "2i", 0.3266, 0.1629, 0.8667]]}}, "notes_on_the_results": {"notes": ["DFT reaches this structure both by itself and after a learned potential has taken the relaxation's first steps. No distortion of lower symmetry was looked for, except any that an order of spins or orbitals brings, so the crystal may be unstable against one.", "Its volume ends 5% smaller than in the measured structure from which it began. The calculation leaves out thermal and zero-point expansion.", "Through its 7 O, Pb shares edges with 3 Pb, and corners with 4 S. Through its 3 O, S shares corners with 4 Pb. That count leaves out N and C.", "The strongest bonds, judged by their lengths, form chains, and the shortest contact between those is H–O at 1.70 Å. Between atoms other than H it is O–O at 2.67 Å.", "The relaxed crystal is itself among the listed phases, and the Materials Project or the COD lists a sample in its space group.", "No moments survive from a start with parallel spins.", "The band gap is indirect, from the zone-boundary point k = (0, 0.5, 0) to a point near k = (0.37, 0.32, −0.21). The least direct gap lies at a point near k = (0.29, 0.41, −0.06). Here k is in the reciprocal axes of the conventional cell."]}, "run_times": {"relaxation_and_ground_state": ["The learned potential PET-MAD, first guess at the structure, which DFT may not use (42 atoms): 31 s on 4 vCPUs (AMD EPYC).", "Our DFT code, r²SCAN+rVV10 single point, 3 runs (42 atoms): from 7 s (18 k-points) to 15 s (24 k-points, spin-polarised) on 16 vCPUs (AMD EPYC), summing to 34 s.", "Our DFT code, r²SCAN+rVV10 relaxation, 4 runs (42 atoms): from 16 s (18 k-points, 5 steps) to 40 s (24 k-points, 12 steps) on 16 vCPUs (AMD EPYC), summing to 1.7 min.", "Our DFT code, r²SCAN+rVV10 single point with band energies, 3 runs (42 atoms, 24 k-points): from 9 s (bands at 15 k-points) to 27 s (bands at 108 k-points) on 16 vCPUs (AMD EPYC), summing to 51 s.", "Our DFT code, r²SCAN+rVV10+SOC single point with band energies (42 atoms, 18 k-points, bands at 14 k-points): 30 s on 16 vCPUs (AMD EPYC).", "Together these used 60 vCPU-minutes."]}}